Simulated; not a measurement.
{"formula": "FrKI2", "space_group": "R-3m", "property": "spin–orbit splittings at the band edges", "method": {"name": "r²SCAN with spin–orbit coupling", "program": "dft", "known_error": "In our tests on 11 semiconductors with no atom heavier than tellurium, r²SCAN's split-off energies were typically 5% under the measured ones (in Carrier and Wei, arXiv:cond-mat/0403409), while its gaps are usually too narrow, and its spin splittings have had only one test against measurement (Sakano et al., arXiv:1205.3005)."}, "notes": ["The bands, and so the gap, were made self-consistent with spin–orbit coupling, with no atom moved.", "The crystal has an inversion, which with time reversal keeps every level twofold, so no band's spins are split.", "The remaining notes are on the crystal's structure and ground state.", "Nearly all the compounds of Fr from which the hull is built are copies of like elements' compounds, so a missing competing phase is likelier than usual.", "The gap of a halide in r²SCAN+rVV10 is typically 25 to 35% too narrow, by our tests.", "With spin–orbit coupling a gap in r²SCAN+rVV10 is usually too narrow, so it needn't be nearer the real one than the gap without."], "structure": {"cell": {"a": 5.177, "c": 26.215}, "sites": [["Fr", "3a", 0, 0, 0], ["K", "3b", 0, 0, 0.5], ["I", "6c", 0, 0, 0.2393]], "relaxed_in": "r²SCAN+rVV10", "starting_structure": "a guess, made by putting other elements into another crystal's structure, with its cell estimated from like compounds, by learned potentials and a fit to DFT's volumes"}, "values": {"r²SCAN_gap_without_the_coupling_eV": 4.25, "r²SCAN_gap_with_the_coupling_eV": 3.92, "valence_top_at": "Γ", "conduction_bottom_at": "Γ", "valence_spin_splitting_meV": 0, "valence_spin_splitting_coefficient_α_eV_Å": 0, "conduction_spin_splitting_meV": 0, "conduction_spin_splitting_coefficient_α_eV_Å": 0}, "ground_state": {"method": "r²SCAN+rVV10", "program": "dft", "energy_above_hull_meV_per_atom": 38, "magnetic_order": "none"}, "notes_on_the_results": {"notes": ["Without the coupling, the valence edge at Γ has three levels within 32 meV. With it, the second pair of levels there lies 36 meV lower than the first, and the third 422 meV lower. The closest fit to one threefold level has a split-off energy of 403 meV. That doesn't count as a value, since without the coupling another level lies 355 meV lower, and the coupling here may be strong enough to mingle the two.", "Without the coupling, the conduction edge isn't a threefold level that lies clear of the other bands, so it gets no split-off energy."]}, "run_times": {"this_property": ["r²SCAN single point, 2 runs (4 atoms): 6 s (49 k-points) and 16 s (196 k-points) on 4 vCPUs (Intel Xeon).", "r²SCAN single point with band energies, 2 runs (4 atoms, 49 k-points): 5 s (bands at 3 k-points) and 9 s (bands at 35 k-points) on 4 vCPUs (Intel Xeon).", "r²SCAN+SOC single point with band energies (4 atoms, 49 k-points, with a search for the band edges over many further k-points): 17 s on 16 vCPUs (AMD EPYC).", "Together these used 6.9 vCPU-minutes."]}}